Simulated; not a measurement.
{"film": "amorphous In–Ga–Zn oxide (In:Ga:Zn = 4:2:3)", "defect": "an oxygen vacancy", "series": "Oxygen vacancies in amorphous In–Ga–Zn oxide (In:Ga:Zn = 4:2:3), from site to site", "method": "Plane-wave PAW DFT in our DFT code, at the one k-point (¼, ¼, ¼) and at the film's own fixed lattice. r²SCAN found the structures, with the middle of a smooth cutoff at 330 eV in the searches and then at 540 eV. HSE06, DD-PBE0 and HISS are single points at those structures, at 510 eV. DD-PBE0 has 1/ε∞ = 0.267 of exact exchange, by the film's calculated ε∞, and HISS is a double range-separated hybrid. An even number of electrons was relaxed without spin, and then tested for a lower magnetic state in r²SCAN, but in the hybrids only at saddles with a narrow gap. \"HSE06, relaxed\" is no single point, but has each structure converged again in HSE06. At each charge DFT relaxed starting structures about the site, and for a full shell that stayed there a learned potential proposed more. The lowest form at the site was taken, which needn't be the lowest in the cell. Where hops were searched, it then settled, step by step, into any lower minimum that it reaches with its electrons kept, either over less than 0.2 eV or, if that minimum is no hop away, by a way no higher than its lowest hop. Values are for the settled form unless they say otherwise. A vacancy lies at that O site of the perfect film which is left over when all O are matched to those by the least movement, so it can move while trapped electrons stay on some of the same metals. An ionised one often settles at another site, and its main level then includes that move. Annealing, which wasn't done, would let an ionised one find lower sites and the glass close up further about it, and so raise its levels. A formation energy has the Fermi level at the conduction edge, counts O from ½O₂ and H from ½H₂ at rest, and has Kumagai and Oba's correction for a charge's images. A level (q/q′) is the Fermi level at which those charges tie. Levels are counted from the same method's conduction edge in the perfect cell, with its atoms at rest, so a negative one is in the gap and a positive one in the band. That edge is at Γ, from a 2×2×2 mesh. Electrons that spread over more than a quarter of the atoms are the band's, and give no value. Atoms' shares and charges, lengths and harmonic wavenumbers are r²SCAN's. A free energy adds the ideal gas and three modes for each atom that comes or goes, and no other change in the film's vibrations or edges. To see whether the glass itself had relaxed, each full shell's form was undone, with any missing O put back in the best of up to 25 holes. A form one hop away wasn't, and may include such a gain. It's the end of one of the lowest few hops, and others may end lower. In, Ga and Zn count as bonded to O within 2.65, 2.35 and 2.5 Å, and to H within 2.45, 2.2 and 2.25. A bond to O is broken or made if it passes that by 0.15 Å on both sides. Coordinates are in Å from the O, the vacant site, the H or the middle of two H.", "film's_making": "The film is modelled by 6 cubic, periodic and stoichiometric cells of 168 atoms, with no surface and no hydrogen of their own. A learned potential cooled each from a melt, at 10 K/ps from 1,900 to 700 K, at no pressure. 2 more of this film's cells were dropped for beginning to crystallise. r²SCAN relaxed the cells to zero pressure, though a cube keeps a shear stress of about 1 GPa, and aged them: it put a vacancy (neutral, and +2) or a proton at each O, or a hydride beside each metal atom, relaxed, undid that and relaxed again, and kept any form that was over 0.04 eV lower with no O–O or metal–metal bond. A wider search can still find lower ones. A sputtered or ALD film isn't made so, and its structure may differ.", "known_errors": "At 34 sites r²SCAN's search was repeated with twice the effort and another seed. Of their 60 forms, 49 kept their energy within 0.05 eV. Seven came out lower, by up to 0.4 eV (about 30% of r²SCAN's gap), and four higher, by up to 0.75. Forms in five compositions were relaxed again in cells eight times as large, in r²SCAN at the lower cutoff and with no new search. Some bare vacancies then gave their electrons to the band, and fell by 0.4 to 1.5 eV (30% of r²SCAN's gap or more), so the small cell can hold forms that a film wouldn't. They were all three neutral ones whose filled level lay within 0.3 eV of the conduction edge, three of 13 from there to 0.7, and seven of nine at +1 within 0.6, but none of 13 deeper forms. With electrons kept at the defect, 39 levels moved by 0.05 eV (root mean square; 4% of that gap), and 81 formation energies by 0.06, but 20 others, in which more than five atoms move over 0.5 Å, by 0.18 (15%). At the same structures, 16 r²SCAN levels differed in VASP by 0.04 eV, and 40 formation energies by 0.07 (root mean squares; 3 and 5% of the gap). From each method's conduction edge, 29 levels lay on average 0.57 eV higher in r²SCAN than in the RPA with G₀W₀'s edge, and 0.40 higher in HSE06 (19 and 14% of G₀W₀'s gap). DD-PBE0's and HISS's differed from the RPA's by 2 and 5% of it (root mean squares), though their gaps are 17% wider. Where the ionised vacancy barely stays at its site, how far it settles depends on the search. ", "lab_check": "We found no measured thermodynamic level or formation energy of this defect in an amorphous film, so those and their trends with composition are unchecked. In crystalline ZnO, each method makes the vacancy deep, with no stable +1 charge, as is observed. Its filled level's depth there was 32% (1.0 eV) less than its absorption peak's energy in HSE06, which misses our bar of 0.8 eV, and 9 to 11% less in DD-PBE0 and HISS. With no bar set, 53 neutral vacancies' filled levels in amorphous InGaZnO₄ were compared with the mean optical depths of states in two sorts of transistor, which were put down to vacancies only by comparison with DFT. On average HSE06's were 17 and 31% too shallow, DD-PBE0's 36 and 13% too deep, and HISS's within 15%. HSE06's gap of amorphous InGaZnO₄ is 21% under measured ones, and DD-PBE0's and HISS's are 8 to 9% over.", "cell": {"atoms": "In32 Ga16 Zn24 O96", "side_Å": 12.83, "film's_density_g/cm³": 6.04}, "site": "cell 1, site 121 (In2Ga2), an O that was chosen at random, apart from its cell's others", "that_O_in_the_perfect_film": {"its_metals_(and_how_many_O_each_has)": "Ga at 1.89 Å (4 O), Ga at 1.92 Å (5 O), In at 2.29 Å (5 O), In at 2.30 Å (6 O)", "Bader_charge_e": -1.32, "electron's_potential_energy_over_the_mean_at_O_eV": -0.45, "atoms_within_3.5_Å_xyz": "O 0.00 0.00 0.00; Ga -1.42 0.85 -0.91; Ga 1.60 1.05 0.07; In 0.07 -1.48 1.75; In 0.10 -1.63 -1.62; O 1.80 -0.23 1.77; O -0.73 0.21 -2.49; O -1.67 -0.47 2.34; O 1.25 2.25 -1.43; O -0.09 -2.97 0.27; O -1.61 2.62 -0.44; O -3.07 0.03 -0.62; O 2.07 -2.25 -1.10; O 3.23 0.43 -0.68; O 1.89 2.40 1.36"}, "cell's_gap_eV": {"r²SCAN": 1.17, "HSE06": 2.24, "DD-PBE0": 3.1, "HISS": 3.19, "HSE06, relaxed": 2.29}, "calculated_static_permittivity_in_the_correction": 13.1, "charges": [{"charge": "+2", "starting_structures": "29, of which 6 went to another place or bonding", "has_settled_at_another_O_site": {"its_metals_(and_how_many_O_each_has)": "Ga at 1.84 Å (4 O), Zn at 1.89 Å (4 O), In at 2.20 Å (6 O)", "Bader_charge_e": -1.27, "electron's_potential_energy_over_the_mean_at_O_eV": 0.43}, "from_the_chosen_site_Å": 2.6, "film's_change": {"furthest_move": "O by 1.69 Å", "move_over_0.5_Å": "3 O, 2 Zn and 1 Ga", "bonds_broken": "1 In–O and 2 Zn–O", "bonds_made": "1 In–O, 2 Ga–O and 2 Zn–O"}, "atoms_within_3.5_Å_xyz": "O 0.83 -0.05 1.46; Zn 1.79 0.82 -0.28; Ga -0.79 0.49 2.28; In 0.87 -2.15 0.99; O -2.06 -0.47 -1.44; O -1.26 -2.58 0.86; O -2.43 -0.18 1.75; O 2.83 -0.87 -0.76; Zn -2.81 -1.42 0.16; O 0.66 -3.01 -0.88; O -0.28 2.93 -1.53; O -0.85 2.31 2.23; O 2.32 2.13 1.07; O 2.46 1.32 -2.05", "formation_energy_eV": {"r²SCAN": 2.45, "HSE06": 2.66, "DD-PBE0": 3.43, "HISS": 3.79, "HSE06, relaxed": 2.69}, "of_which_the_images'_correction_in_r²SCAN_eV": 0.48, "a_lower_form_one_hop_away": {"hop": "the vacancy moves", "barrier_in_r²SCAN_eV": 0.92, "formation_energy_eV": {"r²SCAN": 2.17, "HSE06": 2.13, "DD-PBE0": 2.86, "HISS": 2.92, "HSE06, relaxed": 2.19}}, "formation_energy_at_the_chosen_site,_before_it_settles_eV": {"r²SCAN": 2.95, "HSE06": 3.06, "DD-PBE0": 3.81, "HISS": 4.0, "HSE06, relaxed": 3.11}}, {"charge": "+1", "starting_structures": "3, of which 3 gave electrons to the conduction band", "no_form": "r²SCAN found none here, and the hybrids weren't tried."}, {"charge": "0", "starting_structures": "35, of which 13 gave electrons to the conduction band", "trapped_electrons": {"of_the_highest_filled_level": "Ga with 3 O has 20% (and gains 0.66 e), Ga with 4 O has 11% (and gains 0.38 e)", "closest_of_those_metals": "Ga–Ga at 2.77 Å, against 3.19 in the perfect film"}, "film's_change": {"furthest_move": "O by 0.53 Å", "move_over_0.5_Å": "1 O", "bonds_broken": "1 Zn–O", "bonds_made": "1 In–O and 1 Zn–O"}, "atoms_within_3.5_Å_xyz": "Ga -1.19 0.83 -0.49; Ga 1.51 1.15 0.02; O -0.53 0.19 -2.14; O 1.69 -0.21 1.52; In 0.10 -1.75 -1.64; In 0.08 -1.51 1.98; O -1.67 -0.40 2.18; O -0.09 -2.86 0.31; O -2.99 0.08 -0.59; O 1.34 2.38 -1.48; O -1.61 2.66 -0.41; O 3.17 0.45 -0.72; O 2.08 -2.31 -1.18; O 1.87 2.44 1.38; Zn 0.44 1.53 -3.11", "trapped_electrons'_Kohn–Sham_level_eV": {"r²SCAN": -0.16, "HSE06": -0.6, "DD-PBE0": -1.34, "HISS": -1.0, "HSE06, relaxed": -0.8}, "formation_energy_eV": {"r²SCAN": 4.1, "HSE06": 3.98, "DD-PBE0": 4.05, "HISS": 4.59, "HSE06, relaxed": 3.97}}], "level_(+2/0)_from_the_conduction_edge_eV": {"r²SCAN": 0.83, "HSE06": 0.66, "DD-PBE0": 0.31, "HISS": 0.4, "HSE06, relaxed": 0.64}, "that_level_with_the_lower_forms_one_hop_away_eV": {"r²SCAN": 0.97, "HSE06": 0.92, "DD-PBE0": 0.6, "HISS": 0.84, "HSE06, relaxed": 0.89}, "stable_charge_at_the_conduction_edge,_before_any_hop": {"r²SCAN": "+2", "HSE06": "+2", "DD-PBE0": "+2", "HISS": "+2", "HSE06, relaxed": "+2"}, "those_methods_agree_on_it": true, "levels_with_every_charge_at_the_chosen_site_eV": {"(+2/0)": {"r²SCAN": 0.58, "HSE06": 0.46, "DD-PBE0": 0.12, "HISS": 0.3, "HSE06, relaxed": 0.43}}, "notes": ["At charge 0, in r²SCAN, the highest filled level lies over the conduction edge or within 0.3 eV of it, so in a larger cell the band may take its electrons.", "At charge 0, r²SCAN's search found a way under 0.2 eV high on which it gives electrons to the conduction band."], "note_on_the_runs": "A run of rough relaxations has up to four, with the time of all and the steps of the longest.", "run_times": ["rough r²SCAN relaxations of a search, in our DFT code, 36 runs (167 to 168 atoms): 52 to 836 s each on 8 vCPUs (AMD EPYC, Intel Xeon).", "relaxations with a learned potential, and not DFT, 2 runs (167 atoms): 5 s each on one shared H100.", "r²SCAN relaxation and single point, in our DFT code, 4 runs (167 to 168 atoms): 181 to 214 s each on 8 vCPUs (AMD EPYC).", "single points in HSE06, DD-PBE0, HISS, with the search for lower states, in our DFT code, 4 runs (167 to 168 atoms): 38 to 51 s each on one H200.", "HSE06 relaxation and single point, in our DFT code, 4 runs (167 to 168 atoms): 22 to 34 s each on one H200.", "the molecule O₂ in each method, in our DFT code (2 atoms): 291 s on 8 vCPUs (AMD EPYC).", "r²SCAN force constants by finite differences, in our DFT code (168 atoms): 254 s on 8 vCPUs (AMD EPYC).", "r²SCAN relaxation and single point, in our DFT code (168 atoms): 16 s on one H200.", "single points in r²SCAN, HSE06, DD-PBE0, HISS, with the search for lower states, in our DFT code (168 atoms): 123 s on one H200.", "single points in HSE06, with the search for lower states, in our DFT code (168 atoms): 40 s on one H200."]}